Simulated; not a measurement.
{"formula": "CePd2Al2", "space_group": "P4/nmm", "property": "plasma frequency and Fermi velocity", "method": {"name": "r²SCAN", "program": "The DFT code and BoltzTraP2 26.3.1", "known_error": "In our tests on 28 metals, its plasma frequencies missed the measured ones by 13% in the median and were mostly too high, most of all in the magnets Fe and FeSn, at 1.7 and 2.6 times the measured."}, "notes": ["BoltzTraP2 interpolated the bands from 276 irreducible k-points. The sums over the Fermi surface are at 300 K, without spin–orbit coupling. The plasma frequency is Drude's, unscreened. All electrons are taken to have one mean free path λ, which isn't calculated. Correlations that make electrons heavier are left out.", "These are the figures of the magnetic order that is given, and can change much with that order.", "Where Ce's 4f states lie at the Fermi level, their correlation can make the real velocity and plasma frequency far lower.", "The remaining notes are on the crystal's structure and ground state.", "r²SCAN leaves the 4f electron of trivalent Ce at the Fermi level, which can make an insulator a metal. A partly filled 4f shell has several states in r²SCAN, and a calculation can end in one that is up to 0.1 eV per atom above the lowest.", "r²SCAN can give a metal moments that are too large, or that the real one lacks, and can choose the wrong order."], "caution": "The crystal's structure or ground state is in some doubt; see the notes after the results.", "values": {"plasma_frequency_eV": 4.17, "rms_fermi_velocity_1e5_m_per_s": 4.19, "resistivity_times_mean_free_path_1e-16_ohm_m2": 12.6, "lowest_plasma_frequency_eV": 2.55, "highest_plasma_frequency_eV": 4.77, "resistivity_times_mean_free_path_along_best_axis_1e-16_ohm_m2": 9.67, "resistivity_times_mean_free_path_along_worst_axis_1e-16_ohm_m2": 32.9, "spin_polarisation_of_current_percent": -6}, "structure": {"origin_choice": 2, "cell": {"a": 4.372, "c": 10.081}, "sites": [["Ce", "2c", 0.25, 0.25, 0.249], ["Pd", "2a", 0.75, 0.25, 0], ["Pd", "2c", 0.25, 0.25, 0.6305], ["Al", "2b", 0.75, 0.25, 0.5], ["Al", "2c", 0.25, 0.25, 0.877]], "relaxed_in": "r²SCAN", "starting_structure": "a measured one from the Crystallography Open Database"}, "ground_state": {"method": "r²SCAN", "program": "dft", "energy_above_hull_meV_per_atom": 5, "magnetic_order": "ferromagnetic", "kind_of_order_is_decided_in_this_method": false}, "notes_on_the_results": {"notes": ["The plasma frequency is 4.77 eV in the ab plane and 2.55 along c, with a root mean square of 4.17.", "The resistivity times λ is 9.67 × 10⁻¹⁶ Ω m² in the ab plane and 32.9 along c, with a harmonic mean of 12.6.", "The mean plasma frequency is 2.86 eV for the majority spin and 3.03 eV for the minority spin, which add in squares. In these sums the two spins have 0.38 and 0.35 states per eV and atom, with root-mean-square velocities of 3.97 and 4.41 × 10⁵ m/s. With one relaxation time, the current's spin polarisation is 6%, in favour of the minority spin.", "The remaining notes are on the crystal's structure and ground state.", "One compound that might be among its lowest competing phases, CePdAl (from the Materials Project, space group Pmmn, with 42 atoms in its primitive cell), went uncalculated, so the energy above the hull may be too low.", "The magnetic order is undecided, since the lowest states are too close to rank with confidence."]}, "run_times": {"this_property": ["r²SCAN single point with band energies, 5 runs (10 atoms, 512 k-points, spin-polarised): from 37 s (bands at 50 k-points) to 60 s (bands at 320 k-points) on 16 vCPUs (AMD EPYC), summing to 4.3 min.", "BoltzTraP2, band interpolation and Boltzmann transport, 3 runs (10 atoms): from 6 s (20 bands, 50 irreducible k-points) to 7 s (21 bands, 276 irreducible k-points) on 4 vCPUs (Intel Xeon), summing to 20 s.", "Together these used 71 vCPU-minutes."]}}